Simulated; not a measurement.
{"formula": "RbAg3HfS4", "space_group": "P-43m", "property": "band gap under pressure", "method": {"name": "r²SCAN+rVV10, from cells of slightly less and more volume with the shape and atoms relaxed, at 0 K", "program": "dft", "known_error": "In our tests of r²SCAN on nine mostly stiff crystals without moments, the gap's dE/d ln V was on average 1.0 eV from the measured one and its dE/dP 7 meV per GPa, though a soft crystal's error per GPa can be many times that."}, "notes": ["The slopes leave out spin–orbit coupling, which can change them.", "The remaining notes are on the crystal's structure and ground state.", "r²SCAN+rVV10 puts Cu's and Ag's filled d levels too high, so such a compound's gap is typically 0.6 to 1.1 eV too narrow, and can close."], "caution": "Some of these results are doubtful; see the notes after them.", "values": {"gap_slope_with_pressure_meV_per_GPa": 28.9, "gap_slope_with_log_volume_eV": -1.06, "least_direct_gap_slope_with_log_volume_eV": -0.22, "hydrostatic_bulk_modulus_GPa": 36.6}, "structure": {"cell": {"a": 6.291}, "sites": [["Rb", "1a", 0, 0, 0], ["Ag", "3c", 0, 0.5, 0.5], ["Hf", "1b", 0.5, 0.5, 0.5], ["S", "4e", 0.2816, 0.2816, 0.2816]], "relaxed_in": "r²SCAN+rVV10", "starting_structure": "a calculated one from the Open Quantum Materials Database"}, "ground_state": {"method": "r²SCAN+rVV10", "program": "dft", "energy_above_hull_meV_per_atom": 85, "band_gap_eV": 1.61, "band_gap_with_spin_orbit_eV": 1.55, "magnetic_order": "none"}, "notes_on_the_results": {"notes": ["With 2% less and more volume (steps of 0.02 in ln V), and the shape and atoms relaxed, the pressure changes by +0.77 and −0.69 GPa, which is a bulk modulus of 36.6 GPa.", "The r²SCAN+rVV10 gap changes by +22 meV when squeezed and by −21 meV when stretched, so dE/d ln V is −1.06 eV and dE/dP is 28.9 meV per GPa.", "The least direct gap changes by +5 meV when squeezed and by −4 meV when stretched, so its dE/d ln V is −0.22 eV and its dE/dP is 6.0 meV per GPa.", "In this method a strain lowers the structure's energy, so it is mechanically unstable, and these results are for it with its symmetry kept.", "A slope of under 1 eV in the volume is within the method's error, so even its sign is unsure."]}, "run_times": {"this_property": ["r²SCAN+rVV10 relaxation in a fixed cell, 3 runs (9 atoms, 256 k-points): from 4 s (1 step) to 8 s (3 steps) on 16 vCPUs (AMD EPYC), summing to 19 s.", "r²SCAN+rVV10 single point with band energies, 3 runs (9 atoms, 54 k-points, bands at 26 k-points): 6 to 8 s each on 4 vCPUs (AMD EPYC), summing to 22 s.", "Together these used 6.5 vCPU-minutes."]}}